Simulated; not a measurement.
{"formula": "TbErW2N6", "space_group": "C2/c", "property": "band gap", "method": {"name": "HSE06, without phonons or spin–orbit coupling, but for the values that name the coupling", "program": "our DFT code", "known_error": "In our tests on six semiconductors with 4f electrons in the core, HSE06's gap was narrower than the measured one, mostly an edge of absorption, by 0.35 eV on average and by up to 0.6."}, "notes": ["HSE06's band edges were sought on its k-mesh, at points where the ground state's bands lie at or near their edges, and where its own levels pointed to a narrower gap. So a place that symmetry doesn't fix is usually taken from those bands, and is only rough.", "Real 4f levels can lie within the gap, and absorb light below it.", "Coordinates of k are in the reciprocal axes of the conventional cell.", "The remaining notes are on the crystal's structure and ground state.", "Tb and Er are calculated as trivalent, with their 4f electrons held in the core, so those moments and levels are left out. Their PAW files are pslibrary's, regenerated with an added f projector that was set by agreement with VASP.", "The ground state's values with spin–orbit coupling are our DFT code's without it, plus the changes that VASP finds in r²SCAN, since our DFT code can't add it with our PAW files that hold 4f electrons in the core."], "values": {"band_gap_eV": 3.37, "gap_type": "indirect", "valence_top_at": "Γ", "conduction_bottom_at": "near k = (0.08, 0, −0.42)", "least_direct_gap_eV": 3.57, "least_direct_gap_at": "Γ", "band_gap_with_spin_orbit_eV": 3.33, "least_direct_gap_with_spin_orbit_eV": 3.51}, "structure": {"cell": {"a": 10.884, "b": 9.407, "c": 6.167, "beta": 110.24}, "sites": [["Tb", "4e", 0, 0.2015, 0.25], ["Er", "4e", 0, 0.5875, 0.25], ["W", "8f", 0.2096, 0.0922, 0.7413], ["N", "8f", 0.1099, 0.3907, 0.149], ["N", "8f", 0.1349, 0.261, 0.6551], ["N", "8f", 0.141, -0.0066, 0.4591]], "relaxed_in": "r²SCAN", "starting_structure": "a calculated one from the Alexandria database"}, "ground_state": {"method": "r²SCAN", "program": "our DFT code", "energy_above_hull_meV_per_atom": 0, "band_gap_eV": 2.7, "band_gap_with_spin_orbit_eV": 2.65, "magnetic_order_without_4f_moments": "none"}, "notes_on_the_results": {"notes": ["The gap with spin–orbit coupling is HSE06's, less the 0.04 eV that the coupling takes from the gap in VASP's r²SCAN on this structure. That is only an estimate. The least direct gap with it is estimated in the same way. The coupling can't be added in our DFT code, since our PAW files with 4f electrons in the core are only scalar-relativistic."]}, "run_times": {"this_property": ["Our DFT code, HSE06 single point with band energies (20 atoms, 36 k-points, bands at 9 k-points): 7.0 min on 16 vCPUs (Intel Xeon)."]}}